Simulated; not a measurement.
{"formula": "BaRhIrCu", "space_group": "R3m", "property": "optical response and colour of a metal", "method": {"name": "r²SCAN", "program": "dft", "known_error": "In our tests on 21 metals, its reflectance near 633 nm missed the measured one by 4 percentage points in the median, but by 19 to 28 in copper, TiN and AuAl₂, and in an earlier test by 38 in VN."}, "notes": ["The spectrum is that of independent particles, without local fields or spin–orbit coupling. The free electrons' damping isn't calculated, but taken as 0.1 eV. The transitions between bands are smeared by 0.1 eV, and their lifetimes, which would smooth peaks and dips, are left out.", "A reflectance is a flat surface's at normal incidence, and the colour is that of its mirror reflection in daylight. They and ε are means over polarisations. The film is free-standing and has that mean ε, and the sunlight is AM1.5G. The sphere is far smaller than the wavelength, and a value for a range is a mean over photon energy. The dip is the lowest clear local minimum from 390 to 750 nm, and its place is only rough.", "r²SCAN puts the filled d bands of Cu too high, so any transitions from them begin too low, in a true metal by some tenths of an eV. These are the figures of the magnetic order that is given, and can change much with that order. The plasma energy and colour can be far off if the moments are false.", "The lowest plasmon is taken as the first energy at which ε₁ rises through zero with an ε₂ under 2, or under 5 if that zero is sharp. The strongest peak of energy loss can lie far higher. Over 8 eV ε₁ often grazes zero, so the plasmon can be many eV wide, and another zero could have counted. Its energy hasn't been tested against measurement.", "The remaining notes are on the crystal's structure and ground state.", "The magnetic orders were compared without spin–orbit coupling, which is strong on Rh and Ir, and can change which is lowest.", "r²SCAN can give a metal moments that are too large, or that the real one lacks, and can choose the wrong order."], "caution": "The crystal's structure or ground state is in some doubt; see the notes after the results.", "structure": {"cell": {"a": 4.362, "c": 16.522}, "sites": [["Ba", "3a", 0, 0, 0], ["Rh", "3a", 0, 0, 0.1837], ["Ir", "3a", 0, 0, 0.5089], ["Cu", "3a", 0, 0, 0.8163]], "relaxed_in": "r²SCAN", "starting_structure": "a calculated one from the Alexandria database"}, "values": {"unscreened_plasma_energy_of_free_electrons_eV": 4.01, "least_unscreened_plasma_energy_over_polarisations_eV": 1.49, "polarisation_of_plasmon_and_onset": "across c", "lowest_plasmon_eV": 9.34, "interband_onset_eV": null, "reflectance_percent": {"450 nm": 49, "550 nm": 49, "633 nm": 47, "650 nm": 47}, "permittivity_at_633_nm": {"ε1": 5.8, "ε2": 16}, "dip_in_reflectance": {"wavelength_nm": 660, "reflectance_percent": 46}, "interband_ε2": {"0.5 eV": 36, "0.75 eV": 16, "1 eV": 15, "1.25 eV": 15, "1.5 eV": 16, "2 eV": 17, "3 eV": 14, "5 eV": 5.5}, "colour_CIELAB": {"L*": 76, "a*": -1, "b*": 0, "C*": 1}, "sunlight_absorbed_by_an_opaque_piece_percent": 49, "daylight_through_a_10_nm_film_percent": 28, "width_of_hyperbolic_range_eV": 0.28, "absorption_of_a_small_sphere_in_water_um2_per_um3": {"400 to 700 nm": 12, "700 to 1350 nm": 4.8}, "mean_interband_ε2_from_800_to_2500_nm": 17}, "ground_state": {"method": "r²SCAN", "program": "dft", "energy_above_hull_meV_per_atom": 36, "magnetic_order": "ferromagnetic", "kind_of_order_is_decided_in_this_method": false}, "notes_on_the_results": {"notes": ["The free electrons' plasma energy is 4.01 eV (4.8 across c and 1.5 along c). The plasmon is given for light polarised across c, where the crystal conducts best. That polarisation's ε₁ first rises through zero at 1.36 eV, but with an ε₂ of 22 that is too damped to count as a plasmon. The lowest zero that is sharp, or has little loss, is the plasmon at 9.34 eV.", "For light polarised across c, the ε₂ of the transitions between bands is already over 1 at 0.3 eV, the lowest energy that is looked at, so no onset is given. A clear window, in which it stays under 1 just above the plasmon, is looked for only where the plasmon lies under 5 eV.", "At 633 nm, by axis, ε is 2.5 + 21i across c and 12 + 7.1i along c. Depending on the polarisation, it reflects 53% across c and 35% along c, a contrast of 17 points by the unrounded values.", "The absorption of a small sphere of it in water has no strong, clear peak between 0.5 and 5 eV, but rises to 104 μm² per μm³ by 5 eV. The sphere's plasmon needs ε₁ near −3.5 and a small ε₂.", "From 0.50 eV to 0.78 eV the crystal is hyperbolic: ε₁ is negative for one polarisation and positive for another, and in both larger in size than ε₂. The loss matters least at 0.60 eV, where ε is −59 + 44i across c and 6.6 + 3.4i along c. Its lower end is set by the positive ε₁, and just beyond it ε is 4.0 + 4.3i along c. Its upper end is set by the negative ε₁, and just beyond it ε is −26 + 26i across c.", "The remaining notes are on the crystal's structure and ground state.", "The magnetic order is undecided, since the lowest states are too close to rank with confidence."]}, "run_times": {"this_property": ["r²SCAN single point with independent-particle optics (4 atoms, 2,704 k-points, 1,352-point k-mesh for the optics, 75 bands, k·p interpolation between the k-points, spin-polarised): 63 s on 16 vCPUs (AMD EPYC)."]}}